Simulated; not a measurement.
{"film": "amorphous In–Ga–Zn oxide (In:Ga:Zn = 5:1:3)", "defect": "one added H", "method": "Plane-wave PAW DFT in VASP 6.6.1, with the potentials In_d, Ga_d_GW, Zn, O and H, at 450 eV, in a periodic amorphous cell of about 72 metal atoms, made self-consistent at the one k-point (¼, ¼, ¼). Each run begins with a rough one in PBEsol, which in a charged cell gives a BRMIX warning, as it starts from neutral atoms. Every run is a single point at a structure that r²SCAN relaxed in our DFT code, in a cell that a learned potential had quenched. A defect's structure is a minimum from a search about one site. It needn't be the lowest there, nor its charge the stable one. The cell has one defect for about 100 O, and a uniform background cancels any charge. Its O are matched to the perfect film's by the least movement, which also names any vacant site, and a distance from the defect is from the nearest of that site and its H. r²SCAN and LAK are meta-GGAs, and HSE06 is a screened hybrid. A quadrupole coupling, as NMR sees it, is C_Q = eQV_zz/h, where V_zz is the largest principal value in size of the electric field gradient at the nucleus, with the atoms at rest and no spin. η is that tensor's asymmetry, from 0 to 1, and near 1 the sign of C_Q means little. Q is 2.85783 for ²H, −25.58 for ¹⁷O, 772 for ¹¹⁵In, 107 for ⁷¹Ga and 122 for ⁶⁷Zn, in mb (Pyykkö, Mol. Phys. 116, 1328, 2018), the last good to 8%. The cores are frozen, so their polarisation is left out. The atoms described are any H, any hydroxyl's O, the nearest metal to any H on metal and, where electrons are trapped, the nearby metal or pair of metals whose spheres gain most s electrons in r²SCAN. Beside an H, those must also match the metals that hold the electrons in our DFT code. If that leaves no O or no metal, the most changed one is added, which is that within 4 Å whose 1s level the defect moves most, up or down. In, Ga and Zn count as bonded to O within 2.65, 2.35 and 2.5 Å, and to H within 2.45, 2.2 and 2.25, and H to O within 1.3.", "film's_making": "The film is modelled by 6 cubic, periodic and stoichiometric cells of 168 atoms, with no surface and no hydrogen of their own. A learned potential cooled each from a melt, at 10 K/ps from 1,900 to 700 K, at no pressure. 2 more of this film's cells were dropped for beginning to crystallise. r²SCAN relaxed the cells to zero pressure, though a cube keeps a shear stress of about 1 GPa, and aged them: it put a vacancy (neutral, and +2) or a proton at each O, or a hydride beside each metal atom, relaxed, undid that and relaxed again, and kept any form that was over 0.04 eV lower with no O–O or metal–metal bond. A wider search can still find lower ones. A sputtered or ALD film isn't made so, and its structure may differ.", "known_errors": "Against PySCF's r²SCAN with all electrons in 11 small molecules, the gradients at In, Ga and Zn were on average 10 to 12% too small with the usual potentials, and 2 to 4% with semicore ones, which free the next s and p shells. With either they were about 4% too small at O, and 3% too large at H. In four cells of amorphous InGaZnO₄, semicore potentials raised In's by 10%, Ga's by 9% and Zn's by 4%. No value here is corrected for that. In five defects' cells with the usual potentials, a cutoff of 600 eV or four k-points moved an element's in r²SCAN by under 1% on average. No larger cell was tried, and no second code has repeated a film.", "lab_check": "Against seven measured couplings of Zn, Ga and O in crystalline oxides and hydroxides, r²SCAN's median miss was 20%, which misses our bar of 15%, LAK's 20% and HSE06's 18%. r²SCAN's were 20 to 26% too small at three Ga, 43% at the one Zn, and up to 17% too large at three O. With semicore potentials, which we tried afterwards, its median miss was 18%. We found none at In or H, or in a film.", "series": "Quadrupole couplings: added H atoms in amorphous In–Ga–Zn oxide (In:Ga:Zn = 5:1:3)", "cell": {"name": "cell 1, site 110", "atoms_with_no_defect": "In40 Ga8 Zn24 O96", "side_Å": 12.89, "film's_density_g/cm³": 6.31}, "charge": "−1", "hydrogen_is": "a hydroxyl", "atoms_within_4_Å_of_the_defect_or_described_below,_by_their_numbers_in_this_cell,_xyz_in_Å": "H 168: 0.00 0.00 0.00; O 112: -0.57 -0.80 0.08; O 162: 1.07 1.45 0.52; In 6: 0.87 -2.23 -0.78; In 7: 1.61 0.07 2.04; In 16: -2.55 0.19 -0.50; In 33: -0.78 2.30 1.19; O 125: 2.52 -1.20 0.21; O 84: 0.54 -1.33 -2.71; O 110: -0.32 1.03 2.89; O 81: -2.62 1.12 1.55; O 95: 0.66 -1.62 2.90; Zn 66: -1.08 2.65 -1.83; O 114: 2.54 1.31 -1.85; Ga 45: 2.46 2.50 -0.24; Zn 52: -0.68 -2.86 2.23; O 142: -2.77 -0.94 -2.28; In 24: 1.31 0.52 -3.43; O 126: -1.06 -3.39 -1.33; Zn 49: 3.69 -0.03 -0.89; Zn 58: -1.28 -1.14 -3.45; O 119: -0.51 3.84 -0.26; O 83: 0.66 -3.76 0.89; In 2: -2.06 -0.01 3.36", "about_this_form": ["A wider search in r²SCAN has since found a lower form at this site and charge.", "In r²SCAN this form's highest filled level lies over the conduction edge or within 0.3 eV of it, so in a larger cell the band may take its electrons.", "Its H is bonded as at charge +1, and metals nearby trap the two further electrons. Except in Ga-rich films with no In, such forms nearly always lie over their site's form at +1 in HSE06, even with the Fermi level at the conduction edge.", "The film doesn't go back once this defect is undone, so its changes include a lasting rearrangement."], "nuclei": [{"nucleus": "²H of atom 168", "is": "a hydroxyl's H", "neighbours_(and_how_many_O_each_metal_has)": "nearest O at 0.982 and 1.88 Å; its O has In at 2.20 Å (6 O), In at 2.29 Å (5 O)", "C_Q_MHz": {"r²SCAN": 0.242, "LAK": 0.24, "HSE06": 0.244}, "η": {"r²SCAN": 0.08, "LAK": 0.09, "HSE06": 0.08}}, {"nucleus": "¹⁷O of atom 112", "is": "a hydroxyl's O", "neighbours_(and_how_many_O_each_metal_has)": "In at 2.20 Å (6 O), In at 2.29 Å (5 O); H at 0.982 Å", "from_the_defect_Å": 0.98, "in_the_perfect_film": "Zn at 2.05 Å (6 O), In at 2.12 Å (6 O), In at 2.16 Å (6 O)", "moved_from_there_Å": 0.58, "in_the_perfect_film_in_r²SCAN": {"C_Q_MHz": 3.96, "η": 0.91}, "C_Q_MHz": {"r²SCAN": 5.91, "LAK": 5.82, "HSE06": 6.07}, "η": {"r²SCAN": 0.82, "LAK": 0.97, "HSE06": 0.78}}, {"nucleus": "¹¹⁵In of atom 16", "is": "a metal with a share of the trapped electrons", "neighbours": "O at 2.12, 2.23, 2.25, 2.25 and 2.29 Å; nearest metal Zn at 3.07 Å", "from_the_defect_Å": 2.61, "in_the_perfect_film": "O at 2.12, 2.15, 2.16, 2.17, 2.20 and 2.34 Å; nearest metal Zn at 2.86 Å", "moved_from_there_Å": 0.44, "s_electrons_gained_in_r²SCAN": 0.07, "in_the_perfect_film_in_r²SCAN": {"C_Q_MHz": -109, "η": 0.19}, "C_Q_MHz": {"r²SCAN": 121, "LAK": 125, "HSE06": 132}, "η": {"r²SCAN": 0.95, "LAK": 0.88, "HSE06": 0.89}}], "other_atoms_within_4_Å": {"columns": "the atom (and its neighbours), its distance from the defect in Å, C_Q in MHz in the perfect film in r²SCAN, the same here in r²SCAN, LAK and HSE06, and η here in r²SCAN", "rows": ["O 162 (In2Ga, was In3Zn) 1.88 2.87 4.75 4.44 4.98 0.16", "In 6 (6 O) 2.52 -149 99 98 104 0.71", "In 7 (6 O) 2.60 -189 -170 -169 -180 0.11", "In 33 (5 O, was 6 O) 2.70 -144 190 185 195 0.49", "O 125 (In3Zn) 2.80 -2.67 -2.38 -2.21 -2.54 0.57", "O 84 (In3Zn) 3.07 -2.34 1.88 1.77 1.97 0.79", "O 110 (In4) 3.08 2.48 2.72 2.60 2.83 0.09", "O 81 (In3Zn) 3.24 1.29 -2.46 -2.29 -2.41 0.33", "O 95 (In2Zn) 3.38 5.44 6.02 5.68 6.24 0.44", "Zn 66 (3 O, was 4 O) 3.40 -16.4 -16.1 -15.7 -16.1 0.24", "O 114 (InGaZn2, was In2Ga) 3.41 4.49 -2.96 -2.79 -3.16 0.80", "Ga 45 (5 O, was 4 O) 3.51 17.0 -7.9 -8.1 -8.2 0.76", "Zn 52 (5 O, was 6 O) 3.69 -6.9 23.7 24.2 24.0 0.62", "O 142 (In2Zn, was In2Zn2) 3.71 3.55 3.64 3.30 3.87 0.62", "In 24 (6 O, was 5 O) 3.71 252 -203 -200 -214 0.49", "O 126 (InGaZn2) 3.80 -1.98 -2.00 -1.90 -2.07 0.62", "Zn 49 (5 O, was 4 O) 3.80 17.3 11.7 12.0 12.0 0.84", "Zn 58 (4 O) 3.85 23.7 -21.6 -21.9 -22.7 0.42", "O 119 (In3Zn) 3.89 -0.90 -2.22 -1.99 -2.25 0.06", "O 83 (In2GaZn) 3.92 1.86 1.20 1.11 1.33 0.91", "In 2 (5 O) 3.95 220 240 238 251 0.95"]}, "run_times": ["r²SCAN ground state, with core levels and field gradients, in VASP, 2 runs (168 to 169 atoms): 641 to 720 s each on 16 vCPUs (AMD EPYC, Intel Xeon).", "LAK ground state, with core levels and field gradients, in VASP (169 atoms): 869 s on 16 vCPUs (AMD EPYC).", "HSE06 ground state, with core levels and field gradients, in VASP (169 atoms): 2,645 s on 16 vCPUs (AMD EPYC)."]}